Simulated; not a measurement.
{"formula": "SmBiO2Br2", "space_group": "P4mm", "property": "effective masses", "method": {"name": "r²SCAN+rVV10 without spin–orbit coupling or phonons, as the bare bands' conductivity masses, averaged over each edge's carriers at 300 K", "program": "Our DFT code and BoltzTraP2 26.3.1", "known_error": "Without spin–orbit coupling, masses in compounds of Tl, Pb, Bi, Po or At can be far off, and in our tests on two lead chalcogenides were about four times the measured ones or more."}, "notes": ["A carrier's mass is the harmonic mean over directions.", "The distance to the next band is the least at one k-point, among the states within 0.1 eV of the edge.", "Spin–orbit coupling on its heavy atoms can change the masses markedly.", "Real 4f levels, which are left out, can lie within the gap, and then take the place of a band edge.", "The remaining notes are on the crystal's structure and ground state.", "Sm is calculated as trivalent, with its 4f electrons held in the core, so their moment and levels are left out. Its PAW file is pslibrary's, regenerated with an added f projector that was set by agreement with VASP.", "Sm's empty 4f level may really lie below the conduction band, and narrow the gap.", "The gap in r²SCAN+rVV10 is usually too narrow, unless a real 4f level lies inside it.", "With spin–orbit coupling a gap in r²SCAN+rVV10 is usually too narrow, so it needn't be nearer the real one than the gap without.", "The ground state's values with spin–orbit coupling are our DFT code's without it, plus the changes that VASP finds in r²SCAN, since our DFT code can't add it with our PAW files that hold 4f electrons in the core."], "caution": "The crystal's structure or ground state is in some doubt; see the notes after the results.", "values": {"electron_mass_mₑ": 0.3, "electron_masses_by_direction_mₑ": {"in the ab plane": 0.26, "along c": 0.4}, "electron_density_of_states_mass_mₑ": 0.29, "effective_density_of_conduction_states_at_300_K_per_cm3": 4e+18, "conduction_bottom_at": "Z", "distance_to_the_next_conduction_band_eV": 2.4, "hole_mass_mₑ": 1.6, "hole_masses_by_direction_mₑ": {"in the ab plane": 1.2, "along c": 7.9}, "hole_density_of_states_mass_mₑ": 4.8, "effective_density_of_valence_states_at_300_K_per_cm3": 2.7e+20, "valence_top_at": "R", "distance_to_the_next_valence_band_eV": 0.41}, "structure": {"cell": {"a": 3.936, "c": 7.892}, "sites": [["Sm", "1a", 0, 0, 0], ["Bi", "1b", 0.5, 0.5, 0.306], ["O", "2c", 0.5, 0, 0.1538], ["Br", "1a", 0, 0, 0.5122], ["Br", "1b", 0.5, 0.5, 0.8139]], "relaxed_in": "r²SCAN+rVV10", "starting_structure": "a calculated one from the Open Quantum Materials Database"}, "ground_state": {"method": "r²SCAN+rVV10", "program": "our DFT code", "energy_above_hull_meV_per_atom": 0, "magnetic_order_without_4f_moments": "none"}, "notes_on_the_results": {"notes": ["The remaining notes are on the crystal's structure and ground state.", "The ground state's band edges weren't searched for again with spin–orbit coupling, so its gap with that may be too wide."]}, "run_times": {"this_property": ["Our DFT code, r²SCAN+rVV10 single point with band energies, 2 runs (6 atoms, 64 k-points): 13 s (bands at 55 k-points) and 16 s (bands at 56 k-points) on 4 vCPUs (Intel Xeon).", "Our DFT code, r²SCAN+rVV10 single point with band energies, 4 runs (6 atoms, 64 k-points): from 3 s (bands at 239 k-points) to 15 s (bands at 320 k-points) on 16 vCPUs, summing to 30 s.", "BoltzTraP2, band interpolation and Boltzmann transport (6 atoms, 3 bands, 569 irreducible k-points): 23 s on 4 vCPUs (AMD EPYC).", "Together these used 11 vCPU-minutes."]}}